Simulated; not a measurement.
{"formula": "LaFeAsO", "space_group": "P4/nmm", "property": "orbital make-up of the electronic states", "method": {"name": "r²SCAN, with Löwdin's projections of the states", "program": "our DFT code", "known_error": "In our tests on 61 crystals, our DFT code and VASP agreed within 0.05 eV on a centre and 1 point on a share nine times in ten, but another choice of orbitals often changes a share by 10 to 60% of itself, and typically moves a centre by 0.1 eV, or by 0.3 for an early metal's d and 0.7 for a metal's p."}, "notes": ["Our DFT code projects the states on free atoms' orbitals, made orthogonal by Löwdin's method, and our own script averages over energy, so counts and shares are approximate.", "A shell's centre is the mean energy of the middle 80% of its filled states, over all its element's atoms, and its marks are the means around their 10% and 90% points. Its count includes its share of the bonds, so a formally empty shell has one too.", "What a shell has below the lowest energy that is counted, as in the 2s bands of N, O and F, is left out, so its count can be short.", "Energies are from the valence-band top, and states are counted down to −12 eV, or −17 for As 4s. A shell may have gaps between its marks, so its centre is a mean and needn't be a level. Weight in a distant band can pull a mark far out, and the centre too.", "The shares of the highest filled and the lowest empty state are means over any states that are degenerate with them. Those within 0.3 eV can differ, since a flatter band nearby can outweigh that state.", "The rest of the states lies in shells that aren't named, such as most elements' outer s, or in no orbital, as between the atoms. Most metals' empty p shells aren't projected on, so their neighbours' counts and shares take in part of that weight.", "The d shell of La is wide enough to take in part of the neighbours' states, so its weight in the filled states can be too high.", "The f shell of La is empty in the free atom, so its count is mixed in from other states, and its weight in the filled states depends much on the projection.", "r²SCAN puts the empty f levels of La too low, so their share of the lowest empty states can be too high.", "The remaining notes are on the crystal's structure and ground state.", "In square sheets of Fe in tetrahedra, r²SCAN gives moments that are too large, and often a gap. Real crystals with such sheets are mostly metals, with smaller moments or, as in FeSe and LiFeAs, no magnetic order.", "r²SCAN can choose the wrong magnetic order, or give one to a crystal that really has none."], "caution": "The crystal's structure or ground state is in some doubt; see the notes after the results.", "structure": {"origin_choice": 2, "cell": {"a": 4.06, "c": 8.882}, "sites": [["La", "2c", 0.25, 0.25, 0.3617], ["Fe", "2a", 0.75, 0.25, 0], ["As", "2c", 0.25, 0.25, 0.8454], ["O", "2b", 0.75, 0.25, 0.5]], "relaxed_in": "r²SCAN", "starting_structure": "a measured one from the Crystallography Open Database"}, "values": {"filled_shells": {"La 5d": {"electrons_per_atom": 1.4, "centre_eV": -4.19, "lower_mark_eV": -6.5, "upper_mark_eV": -1.9}, "La 4f": {"electrons_per_atom": 0.2, "centre_eV": -3.31, "lower_mark_eV": -4.6, "upper_mark_eV": -1.2}, "Fe 3d": {"electrons_per_atom": 6.7, "centre_eV": -2.89, "lower_mark_eV": -4.6, "upper_mark_eV": -0.7}, "As 4s": {"electrons_per_atom": 1.7, "centre_eV": -11.31, "lower_mark_eV": -12.0, "upper_mark_eV": -8.3}, "As 4p": {"electrons_per_atom": 4.1, "centre_eV": -3.22, "lower_mark_eV": -5.1, "upper_mark_eV": -1.1}, "O 2p": {"electrons_per_atom": 4.7, "centre_eV": -3.99, "lower_mark_eV": -4.8, "upper_mark_eV": -3.0}}, "shares_within_0.3_eV_of_the_valence_band_top_percent": {"Fe 3d": 61, "As 4p": 20, "La 5d": 6, "La 4f": 2, "O 2p": 1, "As 4s": 1, "the rest": 8}, "shares_within_0.3_eV_of_the_conduction_band_bottom_percent": {"Fe 3d": 69, "La 5d": 9, "As 4p": 7, "La 4f": 3, "O 2p": 1, "the rest": 10}, "shares_of_the_highest_filled_state_percent": {"Fe 3d": 44, "As 4p": 34, "La 5d": 7, "La 4f": 3, "O 2p": 2, "As 4s": 2, "the rest": 8}, "shares_of_the_lowest_empty_state_percent": {"Fe 3d": 70, "La 5d": 9, "La 4f": 4, "the rest": 17}}, "ground_state": {"method": "r²SCAN", "program": "our DFT code", "energy_above_hull_meV_per_atom": 0, "magnetic_order": "antiferromagnetic"}, "notes_on_the_results": {"notes": ["The remaining notes are on the crystal's structure and ground state.", "In its magnetic order, a distortion strains the crystal by up to 1.1%, which is averaged out in the structure that is given."]}, "run_times": {"this_property": ["Our DFT code, r²SCAN single point with density of states (16 atoms, 6×6×6 k-mesh, 10×10×10 k-mesh for the density of states, spin-polarised): 51 s on 16 vCPUs (AMD EPYC)."]}}